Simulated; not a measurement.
{"formula": "MgFe3(PO4)3", "space_group": "P1", "property": "refractive index and optical absorption", "method": {"name": "r²SCAN+U by independent particles, moved to HSE06's gap, without excitons, local fields, phonons or spin–orbit coupling", "program": "dft", "known_error": "We have no test on magnets, and in our tests on 54 other crystals with direct gaps over 1.2 eV, it missed the refractive index measured below the gap by 3% on average."}, "notes": ["In a magnet one shift for all transitions is crude, and those within an ion's own shell, which colour many such crystals, are missing.", "The onsets share the error of HSE06's gap. In our tests on 44 magnetic insulators of 3d metals, HSE06 missed the measured gap, mostly an edge of absorption, by 0.7 eV on average, and was usually too wide.", "The remaining notes are on the crystal's structure and ground state.", "In our tests on oxides, the gap in r²SCAN with a U missed measured ones by 0.5 eV on average, and was about as often too wide as too narrow.", "r²SCAN+U can choose the wrong magnetic order, or give one to a crystal that really has none."], "caution": "Some of these results are doubtful; see the notes after them.", "structure": {"cell": {"a": 5.348, "b": 5.312, "c": 10.652, "alpha": 88.58, "beta": 86.56, "gamma": 59.49}, "sites": [["Mg", "1a", -0.028, -0.0059, 0.0699], ["Fe", "1a", -0.0058, 0.5391, 0.3363], ["Fe", "1a", 0.5027, -0.0348, 0.6663], ["Fe", "1a", 0.5063, 0.5059, -0.0793], ["P", "1a", 0.4729, 0.0077, 0.1519], ["P", "1a", 0.4637, 0.5193, 0.5031], ["P", "1a", 1.0212, 0.4855, 0.8663], ["O", "1a", 0.0634, 0.7188, 0.9301], ["O", "1a", 0.3179, 0.2852, 0.8009], ["O", "1a", 0.2123, 0.1818, 0.2456], ["O", "1a", 0.2603, 0.6302, 0.3906], ["O", "1a", 0.3994, 0.8049, 0.085], ["O", "1a", 0.3275, 0.738, 0.6108], ["O", "1a", 0.5293, 0.2124, 0.5349], ["O", "1a", 0.5331, 0.2051, 0.0648], ["O", "1a", 0.7537, 0.6272, 0.7859], ["O", "1a", 0.7748, 0.8312, 0.2137], ["O", "1a", 0.7505, 0.5095, 0.4561], ["O", "1a", 0.9362, 0.3226, 0.9661]], "relaxed_in": "r²SCAN+U (U = 2.5 eV on Fe)", "starting_structure": "a calculated one from the Materials Project"}, "values": {"refractive_index_at_long_wavelengths": 1.67, "electronic_permittivity": 2.8, "refractive_index_at_589_nm": 1.72, "refractive_index_at_589_nm_by_polarisation": {"at 36° from b": 1.67, "at 15° from c": 1.7, "at 14° from a": 1.78}, "birefringence_at_long_wavelengths": 0.081, "birefringence_at_589_nm": 0.114, "abbe_number": null, "onset_of_direct_absorption_at_1_per_μm_eV": 2.92, "onset_above_band_gap_eV": 1.41, "onset_of_direct_absorption_at_10_per_μm_eV": 3.86, "direct_absorption_at_589_nm_per_μm": 0.089, "efficiency_of_an_ideal_solar_cell_0.5_μm_thick_by_direct_absorption_percent": 3.3}, "ground_state": {"method": "r²SCAN+U", "program": "dft", "energy_above_hull_meV_per_atom": 89, "magnetic_order": "antiferromagnetic"}, "notes_on_the_results": {"notes": ["Every transition is moved up by 0.59 eV, which makes the least direct gap 1.53 eV, as in HSE06. The band gap in HSE06 is 1.50 eV, and without phonons nothing is absorbed between the two.", "The transition across r²SCAN+U's least direct gap is forbidden or nearly so: its Kane energy 2|p|²/m is under 0.01 eV. No transition at that point up to 3.0 eV higher has a mean Kane energy of 1 eV.", "Direct absorption that is under 1 per μm, but can still matter in a thick piece, begins at the least direct gap of 1.53 eV.", "Some polarisation reaches 1 per μm at 2.90 eV, and at 3.34 eV all of them do, a spread of 0.44 eV. The first polarisation lies at 45° from c and the last nearly perpendicular to the ac plane, 82° apart.", "Up to 9 eV, the mean ε₂, smoothed by 0.1 eV, has peaks of 0.78 at 3.9 eV and 0.78 at 5.2 eV.", "Light of 589 nm lies above the direct gap, so the index there is the real part of a complex one, which we haven't tested and which can change fast with the wavelength. The mean index rises by 0.0430 from 656 to 486 nm, for an Abbe number of 16.7, which doesn't count, since the crystal absorbs at or near those wavelengths.", "Sunlight (AM1.5G) offers 28.8 mA/cm² above the band gap of 1.50 eV, of which a film 500 nm thick on a mirror, with no reflection at its front, absorbs 3.1. With only the radiative loss of a perfect absorber with that gap, a film's efficiency would be 3.3%.", "The remaining notes are on the crystal's structure and ground state.", "The crystal's relaxation moved far from the starting structure."]}, "run_times": {"this_property": ["HSE06 single point with band energies (38 atoms, 16 k-points, bands at 6 k-points, spin-polarised): 2.0 min on 32 vCPUs (AMD EPYC).", "r²SCAN+U single point with independent-particle optics (38 atoms, 84 k-points, 42-point k-mesh for the optics, 287 bands, k·p interpolation between the k-points, spin-polarised): 4.5 min on 16 vCPUs (AMD EPYC).", "r²SCAN+U single point with independent-particle optics (38 atoms, 84 k-points, 1 k-point for the optics, 79 empty bands, spin-polarised): 9.1 min on 16 vCPUs (AMD EPYC).", "Together these used 4.7 vCPU-hours."]}}